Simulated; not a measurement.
{"formula": "Ca4SiN4", "space_group": "P2_1/c", "property": "refractive index and optical absorption", "method": {"name": "r²SCAN by independent particles, moved to HSE06's gap, without excitons, local fields, phonons or spin–orbit coupling", "program": "dft", "known_error": "In our tests on 54 crystals with direct gaps over 1.2 eV, it missed the refractive index measured below the gap by 3% on average, while Abbe numbers were about a quarter too high, and absorption near the edge was often only half the measured."}, "notes": ["The onsets share the error of HSE06's gap. In our tests on 150 semiconductors to which it gave 1 to 4 eV, HSE06 missed the measured gap by 0.3 eV on average, and was up to about 1 eV too narrow in ionic ones.", "The remaining notes are on the crystal's structure and ground state.", "The gap in r²SCAN is typically 20 to 30% too narrow, by our tests."], "caution": "The crystal's structure or ground state is in some doubt; see the notes after the results.", "values": {"refractive_index_at_long_wavelengths": 2.23, "electronic_permittivity": 4.99, "refractive_index_at_589_nm": 2.37, "refractive_index_at_589_nm_by_polarisation": {"at 12° from a": 2.32, "along b": 2.37, "at 14° from c": 2.42}, "birefringence_at_long_wavelengths": 0.068, "birefringence_at_589_nm": 0.101, "abbe_number": null, "onset_of_direct_absorption_at_1_per_μm_eV": 2.84, "onset_above_band_gap_eV": 0.38, "onset_of_direct_absorption_at_10_per_μm_eV": 3.33, "direct_absorption_at_589_nm_per_μm": 0, "efficiency_of_an_ideal_solar_cell_0.5_μm_thick_by_direct_absorption_percent": 6.8}, "structure": {"cell": {"a": 9.138, "b": 5.958, "c": 10.952, "beta": 116.29}, "sites": [["Ca", "4e", 0.0459, 0.0805, 0.3787], ["Ca", "4e", 0.149, 0.0776, 0.154], ["Ca", "4e", 0.3548, 0.6514, 0.2317], ["Ca", "4e", 0.4194, 0.244, 0.4563], ["Si", "4e", 0.233, 0.6464, 0.4516], ["N", "4e", 0.0941, 0.7458, 0.5114], ["N", "4e", 0.1626, 0.0684, 0.8256], ["N", "4e", 0.3001, 0.621, 0.8885], ["N", "4e", 0.3984, 0.5306, 0.6047]], "relaxed_in": "r²SCAN", "starting_structure": "a measured one from the Crystallography Open Database"}, "ground_state": {"method": "r²SCAN", "program": "dft", "energy_above_hull_meV_per_atom": 0, "magnetic_order": "none"}, "notes_on_the_results": {"notes": ["Every transition is moved up by 0.61 eV, which makes the least direct gap 2.46 eV, as in HSE06. That is also its band gap.", "The transition across r²SCAN's least direct gap, at Γ, is forbidden or nearly so: its Kane energy 2|p|²/m is under 0.01 eV. The first transition at that point whose mean Kane energy is 1 eV or more lies 2.80 eV higher.", "Direct absorption that is under 1 per μm, but can still matter in a thick piece, begins at the least direct gap of 2.46 eV.", "Some polarisation reaches 1 per μm at 2.75 eV, and at 2.92 eV all of them do, a spread of 0.17 eV. The first polarisation lies along b and the last at 3° from a, 90° apart.", "Up to 9 eV, the mean ε₂, smoothed, has a peak of 5.2 at 7.9 eV.", "The mean index rises by 0.1361 from 656 to 486 nm, for an Abbe number of 10.1, which doesn't count, since the crystal absorbs at or near those wavelengths.", "Sunlight (AM1.5G) offers 6.7 mA/cm² above the band gap of 2.46 eV, of which a film 500 nm thick on a mirror, with no reflection at its front, absorbs 3.5. With only the radiative loss of a perfect absorber with that gap, a film's efficiency would be 6.8%.", "The remaining notes are on the crystal's structure and ground state.", "Learned potentials relaxed some other structures of this formula and put them higher, and DFT didn't calculate them, so one may still be lower."]}, "run_times": {"this_property": ["HSE06 single point (36 atoms, 24 k-points): 36 s on 32 vCPUs (Intel Xeon).", "r²SCAN single point with independent-particle optics, 2 runs (36 atoms, 36 k-points): 18 s (1 k-point for the optics, 132 empty bands) and 7.2 min (192 empty bands) on 16 vCPUs (AMD EPYC).", "Together these used 2.3 vCPU-hours."]}}